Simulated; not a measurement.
{"formula": "Mn2Fe(CN)6", "space_group": "P-31m", "property": "magnetic ground state among collinear orders", "method": {"name": "r²SCAN", "program": "dft", "known_error": "On insulators without a U in our tests, it told rightly whether a magnet has a net moment or is an antiferromagnet in 124 of 135, missed measured ordered moments by 0.4 μB on average, and gave an order to 9 of 22 that really have none. Its competing phases and elements may have used one too. Put on one zero, their energies agreed within 0.13 meV per atom in nine of ten, but about one magnetic run in fifty ended in another state."}, "notes": ["The moments are spins alone, and a site's is that within a sphere whose radius is about 0.4 of its atom's shortest bond."], "caution": "Some of these results are doubtful; see the notes after them.", "structure": {"cell": {"a": 5.982, "c": 6.433}, "sites": [["Mn", "2c", "1/3", "2/3", 0], ["Fe", "1b", 0, 0, 0.5], ["C", "6k", 0.2445, 0, 0.3215], ["N", "6k", 0.3826, 0, 0.1916]], "relaxed_in": "r²SCAN", "starting_structure": "a calculated one from the Open Quantum Materials Database"}, "values": {"magnetic_order": "antiferromagnetic", "kind_of_order_is_decided_in_this_method": true, "net_moment_μB_per_formula_unit": 0.0, "site_moments_μB": {"Mn": [4.22, -4.22]}, "list_of_orders": [{"order": "the ground state's order (spins opposed in all of the Mn–Mn pairs at 3.46 Å and all at 6.41 Å)", "energy_meV_per_magnetic_atom": -8.2}, {"order": "spins opposed in all of the Mn–Mn pairs at 3.46 Å and none at 6.41 Å", "energy_meV_per_magnetic_atom": -7.5}, {"order": "spins opposed in 2/3 of the Mn–Mn pairs at 3.46 Å and none at 6.41 Å", "energy_meV_per_magnetic_atom": -4.7}, {"order": "spins opposed in 2/3 of the Mn–Mn pairs at 3.46 Å and all at 6.41 Å", "energy_meV_per_magnetic_atom": -4.5}, {"order": "parallel spins", "energy_meV_per_magnetic_atom": 0}]}, "ground_state": {"method": "r²SCAN", "program": "dft", "energy_above_hull_meV_per_atom": 191}, "notes_on_the_results": {"notes": ["By their coarse meshes of k-points, the list's energies can be several meV off.", "Spins are opposed in all of the Mn–Mn pairs at 3.45 Å.", "This is the lowest state found from eight collinear starts. The list's distances and energies, per Mn, are from rougher runs with fewer k-points, on the structure relaxed from parallel spins. With the two compared states relaxed and with the full k-points, this state lies 8.7 meV per Mn below parallel spins. The list leaves out further states, from −1.2 up.", "Without a U, the gap in r²SCAN of a compound with moments on an open d shell can be several times too narrow."]}}